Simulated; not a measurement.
{"formula": "Sr28In11", "space_group": "Imm2", "property": "magnetic ground state among collinear orders", "method": {"name": "r²SCAN", "program": "dft", "known_error": "On metals with no moment on V to Ni or in an f shell in our tests, it told rightly whether a magnet has a net moment or is an antiferromagnet in 4 of 7, gave moments to 7 of 18 that have no magnetic order, and made weak magnets' moments several times too large. Its competing phases and elements may have used any of our builds. Put on one zero, their energies agreed within 0.13 meV per atom in nine of ten, but about one magnetic run in fifty ended in another state."}, "notes": ["The moments are spins alone, and a site's is that within a sphere whose radius is about 0.4 of its atom's shortest bond.", "A label such as In2 counts that element's sites, in the structure's order.", "The polarisation is averaged over about 0.1 eV."], "caution": "Some of these results are doubtful; see the notes after them.", "structure": {"cell": {"a": 5.821, "b": 67.354, "c": 8.227}, "sites": [["Sr", "2a", 0, 0, 0], ["Sr", "2b", 0, 0.5, 0.1852], ["Sr", "4d", 0, 0.0437, 0.6195], ["Sr", "4d", 0, 0.0596, 0.0727], ["Sr", "4d", 0, 0.1175, 0.7717], ["Sr", "4d", 0, 0.1369, 0.2123], ["Sr", "4d", 0, 0.1761, 0.8349], ["Sr", "4d", 0, 0.2243, 0.2207], ["Sr", "4d", 0, 0.2377, 0.7536], ["Sr", "4d", 0, 0.2942, 0.0751], ["Sr", "4d", 0, 0.3178, 0.6507], ["Sr", "4d", 0, 0.3532, 0.0331], ["Sr", "4d", 0, 0.4038, 0.6582], ["Sr", "4d", 0, 0.4169, 0.1335], ["Sr", "4d", 0, 0.4702, 0.7857], ["In", "2a", 0, 0, 0.4089], ["In", "4d", 0, 0.091, 0.4069], ["In", "4d", 0, 0.1799, 0.4267], ["In", "4d", 0, 0.2733, 0.4581], ["In", "4d", 0, 0.3605, 0.4385], ["In", "4d", 0, 0.457, 0.3886]], "relaxed_in": "r²SCAN", "starting_structure": "a measured one from the Crystallography Open Database"}, "values": {"magnetic_order": "ferromagnetic", "kind_of_order_is_decided_in_this_method": false, "net_moment_μB_per_formula_unit": 0.99, "magnetisation_T": 0.007, "site_moments_μB": {"In2": -0.13, "In3": -0.03, "In4": -0.11, "In5": -0.04, "In6": -0.06}, "spin_polarisation_at_fermi_level_percent": 93, "list_of_orders": [{"order": "parallel spins", "energy_meV_per_magnetic_atom": 0}, {"order": "no moments", "energy_meV_per_magnetic_atom": 23}]}, "ground_state": {"method": "r²SCAN", "program": "dft", "energy_above_hull_meV_per_atom": 0}, "notes_on_the_results": {"notes": ["By their coarse meshes of k-points, the list's energies can be several meV off.", "The magnetic order is undecided, since a rougher run with opposed spins, which are slight within the atomic spheres, ended near or below parallel spins and wasn't followed up. The values are for the lowest of the other states. DFT often gives a metal weak moments that the real one lacks, so this one's may not be real.", "No state is clearly lower than this one, of those found from five collinear starts. The list's distances and energies, per magnetic atom, are from rougher runs with fewer k-points, on the structure relaxed from parallel spins. With the two compared states relaxed and with the full k-points, the best other state lies 18.4 meV per magnetic atom higher. One rougher run, whose opposed spins are slight within the atomic spheres, ended 0.9 meV per magnetic atom above parallel spins, and isn't counted among the other states. So parallel spins may lead by less or not at all. The atoms that count as magnetic here are 4/11 of the In.", "The minority spin has a gap of 0.12 eV, with the Fermi level within 0.05 eV of its upper edge."]}}